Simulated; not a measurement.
{"subject": "Diffusion of one Bi adatom on Ru(0001), with a full layer of H in fcc hollows", "series": ["Adatoms on Ru(0001), with a full layer of H in fcc hollows, in which the adatom changes"], "substrate": "The cell has Ru₆₄H₁₆ and one adatom, in 10.79 × 10.79 Å at 120°, and is 22.9 Å high. The slab was cut from the bulk crystal, with 4 atomic layers. The lowest 2 are held at the bulk's places. Its lattice constants are r²SCAN+rVV10's. The clean slab was relaxed in each semilocal method, also from one random shake, which found nothing lower by over 0.02 eV.", "method": {"r²SCAN+rVV10": "Plane-wave PAW in the DFT code, with a cutoff of 510 eV (the middle of a smooth one), 3 × 3 k-points centred on Γ, Gaussian smearing of 0.15 eV extrapolated to zero, and a dipole correction. Sites and saddles were run without spin, unless a test of each found a lower magnetic state. Each site and saddle is converged to 0.03 eV/Å on DFT's own forces, and each saddle's DFT curvature along its path is negative or nearly zero, unless a doubt says otherwise. Forces had an SCF tolerance of 1e-6 eV an atom, which is looser than the default. Each energy had the default, and the program's search for lower electronic states.", "rev-vdW-DF2": "Converged in the same way in the same cell, with a cutoff of 510 eV. Its points began at r²SCAN+rVV10's, and it had no search of its own for other sites or paths.", "RPBE": "Converged in the same way in the same cell, with a cutoff of 510 eV. Its points began at r²SCAN+rVV10's, and it had no search of its own for other sites or paths.", "search": "The learned potential PET-MAD-S v1.6.0, corrected to this case's 17 r²SCAN+rVV10 points, proposed the structures. From 6 unlike places it found 2 sites and traced 2 paths between sites. Exchange with the surface's atoms isn't covered. Every energy here is DFT's, but which sites a saddle joins, and the stability of each point in other directions, rest on that corrected potential. Two uncorrected potentials also relaxed starts on and between the surface's caps, and gave no new low site.", "left_out": "The energies have no zero-point or thermal part, and no spin–orbit coupling. The cell is neutral, and the surface has no defects but those named."}, "known_errors": ["Against 87 measured barriers on flat faces, mostly of metals, r²SCAN+rVV10's median error is 26% (0.08 eV), more often too high than too low, which misses our mark of 20%. Between cases that share an adatom or a substrate and differ by over 0.1 eV, it has the right order in 169 of 186 pairs, with a mean error of 47% of the mean difference. The measurements have errors too, and those of different laboratories sometimes differ severalfold. Only 9 of them aren't on metals (Ge(001), Si(001), TiO2(110), graphene), and there the median error is 31% (0.09 eV), or 26% in PBEsol.", "Against 26 measured adsorption energies of metal atoms, nearly all on metals, r²SCAN+rVV10's median error is 26% (0.53 eV; always guessing the measured median gives 15%), and it binds too strongly in 21. That misses our mark of 10%.", "A harder search from other starts, begun on another potential, was made for 19 random cases of this sort (4 slower ones, on the less symmetric faces above all, had not ended, and may do worse). It changed 1 of 18 barriers by over 0.03 eV (+0.12 eV), and 3 more had a value in only one of the searches. Rearranged structures are only met by chance, and it met one over 0.1 eV below the usual search's lowest in 4 of those cases. In one its lowest site was 0.1 eV (3%) lower.", "Thicker or wider slabs of this sort weren't tried with an adatom."], "meanings": "An adsorption energy is from the clean slab and the free atom, and is negative where the atom binds. A barrier for hopping is the highest saddle on the lowest route that was found from the adatom's lowest site to a copy of it, less that site's energy. A structure counts as rearranged, and not as a site, if an atom of the slab has left its place, or if the adatom lies over 2 Å below where it would touch the slab from above (by covalent radii). Hydrogen isn't counted in that height, and at a site the hydrogens may have turned, and one may have left its atom, by up to 4.2 Å.", "energies_eV": {"barrier for hopping, in the easiest direction": {"r²SCAN+rVV10": 0.999, "rev-vdW-DF2": 0.928, "RPBE": 0.987}, "adsorption energy": {"r²SCAN+rVV10": -2.972, "rev-vdW-DF2": -3.117, "RPBE": -2.273}}, "agreement_between_methods": ["The barrier for hopping spans 0.071 eV among these 3 methods, or 7% of their mean size.", "The adsorption energy spans 0.844 eV among these 3 methods, or 30% of their mean size.", "They agree on the sign of each energy that more than one of them gives."], "rates_per_second": {"about": "At 25, 100, 250 and 400 °C, for crossing one copy of that saddle from the site that its barrier counts from, by transition-state theory with no tunnelling or recrossing. The prefactors haven't been checked against measurements, and an error of 0.1 eV in a barrier changes a rate 49-fold at 25 °C and 5.6-fold at 400 °C.", "hopping, in the easiest direction": {"prefactor": "6.2e12, 7.8e12, 1.1e13, 1.4e13 (assumed to be kT/h, so these rates may be tenfold off or more)", "r²SCAN+rVV10": "8.1e-5, 2.5e-1, 2.6e3, 4.7e5", "rev-vdW-DF2": "1.3e-3, 2.3e0, 1.3e4, 1.6e6", "RPBE": "1.3e-4, 3.6e-1, 3.4e3, 5.7e5", "fastest_over_slowest": "16, 9.1, 4.8, 3.4"}}, "routes_in_r²SCAN+rVV10": {"barrier for hopping, in the easiest direction": "Routes of this height span the whole plane. On the corrected potential one of them has 2 moves, of 1.6 and 1.6 Å, and advances by (-1.4, -2.3) Å. At its highest saddle it is mostly the surface's atoms that move."}, "sites_and_saddles_in_r²SCAN+rVV10": {"lowest site": {"nearest_neighbours_A": "3 Ru at 2.71", "height_over_the_clean_slab's_outermost_atom_A": 1.26, "most_displaced_atom_of_the_slab": "H, by 1.94 Å, with its neighbours 3 Ru at 1.87, 3 Ru at 2.00 Å", "adatom's_Bader_charge_e": 0.43, "adatom's_Hirshfeld_moment_muB": 0.0, "change_in_the_work_function_eV": -0.48, "atoms_around_the_adatom_A": "Bi 0.00 0.00 0.00; Ru 0.00 -1.58 -2.20; Ru -1.37 0.79 -2.20; Ru 1.37 0.79 -2.20; H -2.70 0.04 -1.23; H -1.32 -2.36 -1.23; H -1.39 2.32 -1.23; H 1.32 -2.36 -1.23; H 2.70 0.04 -1.23; H 1.39 2.32 -1.23; H 0.00 0.00 -3.20; Ru -2.73 -1.58 -2.28; Ru 0.00 3.15 -2.28; Ru 2.73 -1.58 -2.28"}, "saddle of the hop": {"energy_over_the_lowest_site_eV": 0.999, "nearest_neighbours_A": "2 H at 2.31, 1 H at 2.65, 2 Ru at 2.75, 1 Ru at 2.90", "height_over_the_clean_slab's_outermost_atom_A": 1.31, "most_displaced_atom_of_the_slab": "H, by 1.00 Å, with its neighbours 1 Ru at 1.67, 2 Ru at 1.68 Å", "adatom's_Bader_charge_e": 0.46, "adatom's_Hirshfeld_moment_muB": 0.0, "change_in_the_work_function_eV": -0.54, "adatom's_rough_share_of_the_motion_along_the_path": 0.02, "atoms_around_the_adatom_A": "Bi 0.00 0.00 0.00; H 0.40 -1.90 -1.26; H 1.84 0.61 -1.26; H -1.12 0.65 -2.31; Ru 0.34 1.48 -2.30; Ru -1.11 -1.03 -2.30; Ru 1.60 -0.92 -2.24; H -2.46 -1.68 -1.27; H 0.23 2.97 -1.27; H 2.94 -1.69 -1.28; Ru -2.57 1.48 -2.35; Ru 0.24 -3.30 -2.36; Ru 2.97 1.44 -2.36; H -2.45 3.00 -1.28; H -3.82 0.62 -1.28"}, "other site 1": {"energy_over_the_lowest_site_eV": 0.583, "nearest_neighbours_A": "3 H at 2.23, 3 Ru at 2.84", "height_over_the_clean_slab's_outermost_atom_A": 1.39, "most_displaced_atom_of_the_slab": "H, by 0.17 Å", "adatom's_Bader_charge_e": 0.5, "adatom's_Hirshfeld_moment_muB": 0.0, "change_in_the_work_function_eV": -0.64, "atoms_around_the_adatom_A": "Bi 0.00 0.00 0.00; H 1.49 0.86 -1.42; H 0.00 -1.72 -1.42; H -1.49 0.86 -1.42; Ru -1.36 -0.78 -2.36; Ru 1.36 -0.78 -2.37; Ru 0.00 1.57 -2.37; H 2.70 -1.56 -1.38; H 0.00 3.11 -1.38; H -2.70 -1.56 -1.38; Ru 2.74 1.58 -2.44; Ru 0.00 -3.16 -2.44; Ru -2.74 1.58 -2.44"}}, "clean_surface": {"work_function_eV": {"r²SCAN+rVV10": 5.06, "rev-vdW-DF2": 5.17, "RPBE": 4.83}, "top_layer's_d_band_centre_from_the_Fermi_level_eV": {"r²SCAN+rVV10": {"Ru": -1.83}}}, "free_atom": {"moment_muB": {"r²SCAN+rVV10": 3.0, "rev-vdW-DF2": 3.0, "RPBE": 3.0}}, "run_times": ["r²SCAN+rVV10 relaxation of a clean slab (80 atoms): 441 s on 16 vCPUs (AMD EPYC).", "search for sites and paths on the learned potential PET-MAD-S v1.6.0 (81 atoms): 126 s on 8 vCPUs (AMD EPYC).", "r²SCAN+rVV10 single points that steer the search in the DFT code, 2 runs (81 atoms): 158 to 407 s each on 16 vCPUs (AMD EPYC 9755, Intel Xeon).", "search for sites and paths on the learned potential PET-MAD-S v1.6.0, corrected to the DFT points so far, 3 runs (81 atoms): 118 to 438 s each on 8 vCPUs (AMD EPYC).", "r²SCAN+rVV10 points that settle a minimum, and its search for lower states, in the DFT code, 2 runs (81 atoms): 553 to 734 s each on 16 vCPUs (AMD EPYC).", "r²SCAN+rVV10 points that settle a saddle, and its search for lower states, in the DFT code, 2 runs (81 atoms): 1,025 to 1,957 s each on 16 vCPUs (AMD EPYC, Intel Xeon).", "search for sites between the caps, on the learned potential PET-MAD-S v1.6.0 (81 atoms): 42 s on 16 vCPUs (AMD EPYC).", "search for sites between the caps, on the learned potential PET-OMat-S v1.0.0 (81 atoms): 31 s on 16 vCPUs (AMD EPYC).", "r²SCAN+rVV10 single point of a clean slab, with the search for lower states, in the DFT code (80 atoms): 426 s on 16 vCPUs (AMD EPYC).", "r²SCAN+rVV10 states of a free atom in the DFT code (1 atoms): 66 s on 8 vCPUs (AMD EPYC).", "rev-vdW-DF2 relaxation of a clean slab, 2 runs (80 atoms): 35 to 281 s each on 16 vCPUs (AMD EPYC).", "rev-vdW-DF2 single point of a clean slab, with the search for lower states, in the DFT code (80 atoms): 289 s on 16 vCPUs (AMD EPYC).", "rev-vdW-DF2 states of a free atom in the DFT code (1 atoms): 38 s on 8 vCPUs (AMD EPYC).", "rev-vdW-DF2 points that settle a minimum, and its search for lower states, in the DFT code (81 atoms): 301 s on 16 vCPUs (AMD EPYC).", "rev-vdW-DF2 points that settle a saddle, and its search for lower states, in the DFT code (81 atoms): 677 s on 16 vCPUs (Intel Xeon).", "RPBE relaxation of a clean slab, 2 runs (80 atoms): 30 to 266 s each on 16 vCPUs (AMD EPYC).", "RPBE single point of a clean slab, with the search for lower states, in the DFT code (80 atoms): 233 s on 16 vCPUs (AMD EPYC).", "RPBE states of a free atom in the DFT code (1 atoms): 24 s on 8 vCPUs (AMD EPYC).", "RPBE points that settle a minimum, and its search for lower states, in the DFT code (81 atoms): 335 s on 16 vCPUs (AMD EPYC).", "RPBE points that settle a saddle, and its search for lower states, in the DFT code (81 atoms): 1,295 s on 16 vCPUs (Intel Xeon)."]}